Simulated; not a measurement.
{"formula": "Ca2PdPt4Ga3", "space_group": "P-4m2", "property": "plasma frequency and Fermi velocity", "method": {"name": "r²SCAN", "program": "The DFT code and BoltzTraP2 26.3.1", "known_error": "In our tests on 28 metals, its plasma frequencies missed the measured ones by 13% in the median and were mostly too high, most of all in the magnets Fe and FeSn, at 1.7 and 2.6 times the measured."}, "notes": ["BoltzTraP2 interpolated the bands from 115 irreducible k-points. The sums over the Fermi surface are at 300 K, without spin–orbit coupling. The plasma frequency is Drude's, unscreened. All electrons are taken to have one mean free path λ, which isn't calculated. Correlations that make electrons heavier are left out."], "structure": {"cell": {"a": 4.072, "c": 11.179}, "sites": [["Ca", "2g", 0, 0.5, 0.2431], ["Pd", "1a", 0, 0, 0], ["Pt", "1c", 0.5, 0.5, 0.5], ["Pt", "1d", 0, 0, 0.5], ["Pt", "2g", 0, 0.5, 0.8476], ["Ga", "1b", 0.5, 0.5, 0], ["Ga", "2g", 0, 0.5, 0.6316]], "relaxed_in": "r²SCAN", "starting_structure": "a calculated one from the Alexandria database"}, "values": {"plasma_frequency_eV": 3.67, "rms_fermi_velocity_1e5_m_per_s": 4.4, "resistivity_times_mean_free_path_1e-16_ohm_m2": 18.1, "lowest_plasma_frequency_eV": 3.44, "highest_plasma_frequency_eV": 3.78, "resistivity_times_mean_free_path_along_best_axis_1e-16_ohm_m2": 17.7, "resistivity_times_mean_free_path_along_worst_axis_1e-16_ohm_m2": 18.7}, "ground_state": {"method": "r²SCAN", "program": "dft", "energy_above_hull_meV_per_atom": 64, "magnetic_order": "none"}, "notes_on_the_results": {"notes": ["The plasma frequency is 3.78 eV in the ab plane and 3.44 along c, with a root mean square of 3.67. On their own k-mesh, these sums have 0.49 states per eV and atom at the Fermi level.", "The resistivity times λ is 17.7 × 10⁻¹⁶ Ω m² in the ab plane and 18.7 along c, with a harmonic mean of 18.1."]}, "run_times": {"this_property": ["r²SCAN single point with band energies (10 atoms, 256 k-points, bands at 50 k-points): 30 s on 4 vCPUs (AMD EPYC).", "r²SCAN single point with band energies, 2 runs (10 atoms, 256 k-points): 18 s (bands at 115 k-points) and 45 s (bands at 320 k-points) on 16 vCPUs (AMD EPYC).", "BoltzTraP2, band interpolation and Boltzmann transport, 2 runs (10 atoms, 8 bands): 4 s (115 irreducible k-points) and 5 s (50 irreducible k-points) on 4 vCPUs (Intel Xeon).", "Together these used 19 vCPU-minutes."]}}